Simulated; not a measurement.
{"formula": "Ca5As4P4", "space_group": "C2/m", "property": "surface energy and band edges", "of": {"face": "(1 1 0)", "termination": "P, with As at 0.19 Å beneath it as cut"}, "method": {"name": "r²SCAN on a slab, with HSE06 for the band edges that are marked so", "program": "dft", "known_error": "In our tests on ten faces, ionisation energies were on average 0.4 eV off in HSE06 and 0.8 in r²SCAN, and up to 1.1 and 1.7 too low (MgO), and seven faces' affinities 0.3 and 0.4 eV off on average, and up to 0.9 and 1.2; the surface energy is untested."}, "notes": ["The band edges given are the crystal's own.", "Broken P–P bonds may be left dangling, and a face that rebonds can have a far lower energy and other band edges.", "The surface stress is rough: in our test on one face of a metal, it went from 0.8 to 1.9 N/m with the mesh and the thickness.", "The cut breaks 7.5 Ca–As (2.96 to 3.02 Å), 5.7 P–P (2.15 to 2.33 Å) and 3.8 Ca–P (2.95 Å) bonds per nm², for the two new faces together.", "The slab is bare and stoichiometric. A learned potential (PET-OMat) chose its cut and starting positions, from which r²SCAN relaxed it, with its middle held. A reconstruction may have been missed.", "The remaining notes are on the crystal's structure and ground state.", "The gap in r²SCAN is typically 20 to 30% too narrow, by our tests."], "caution": "Some of these results are doubtful; see the notes after them.", "values": {"surface_energy_J_per_m2": 0.91, "ionisation_energy_eV": 4.79, "electron_affinity_eV": 3.52, "ionisation_energy_hse06_eV": 5.05, "electron_affinity_hse06_eV": 3.37, "work_function_eV": 4.03, "gap_at_face_eV": 0.0, "tensile_surface_stress_averaged_over_directions_N_per_m": 1.1, "outer_atoms_move_out_from_slab_middle_A": {"P": -0.6}}, "structure": {"cell": {"a": 7.038, "b": 12.196, "c": 7.623, "beta": 108.37}, "sites": [["Ca", "2a", 0, 0, 0], ["Ca", "4g", 0, 0.3297, 0], ["Ca", "4h", 0, 0.1619, 0.5], ["As", "8j", 0.2349, 0.3439, 0.7406], ["P", "4i", 0.279, 0, 0.7402], ["P", "4i", 0.454, 0, 0.3394]], "relaxed_in": "r²SCAN", "starting_structure": "a calculated one, made by putting other elements into a structure from the Materials Project or the Crystallography Open Database and relaxing it with the learned potential PET-OMat", "slab": {"atoms": 39, "thickness_A": 17.6, "surface_cell": {"a": 7.04, "b": 7.62, "gamma": 99.1}}}, "ground_state": {"method": "r²SCAN", "program": "dft", "energy_above_hull_meV_per_atom": 0, "magnetic_order": "none"}, "notes_on_the_results": {"notes": ["Relaxing forms new P–P bonds of 2.18 Å in place of severed ones.", "It moves P atoms by up to 1.2 Å, so the values are of a face that has rearranged, and may no longer end as it was cut.", "The face has states of its own at the Fermi level. Moments or a larger reconstruction could open a gap and lower the energy.", "HSE06 was run on a mesh that is coarse for a slab with no gap, so its band edges are less sure.", "Another cut of this face gives 0.86 J/m²."]}, "run_times": {"this_property": ["The learned potential PET-OMat, first guess at the structure, which DFT may not use (13 atoms): 7 s on 4 vCPUs (AMD EPYC).", "The learned potential PET-OMat, screening and relaxations of candidate slabs, 3 runs (at most 128 atoms): from 50 s (1 face) to 7.8 min (15 faces) on 16 vCPUs (AMD EPYC), summing to 9.5 min.", "r²SCAN relaxation in a fixed cell, 9 runs (cell with vacuum): from 24 s (26 atoms, 9 k-points, 4 steps) to 2.1 min (78 atoms, 6 k-points, 6 steps) on 16 vCPUs (Intel Xeon), summing to 9.8 min.", "r²SCAN single point, 4 runs: from 12 s (13 atoms, 36 k-points) to 36 s (26 atoms, 4 k-points, cell with vacuum) on 4 vCPUs (Intel Xeon), summing to 1.9 min.", "r²SCAN single point, 12 runs: from 12 s (39 atoms, 9 k-points, cell with vacuum) to 1.7 min (39 atoms, 64 k-points, cell with vacuum) on 16 vCPUs (Intel Xeon), summing to 9.9 min.", "r²SCAN single point with band energies, 3 runs (cell with vacuum): from 35 s (39 atoms, 9 k-points, bands at 20 k-points) to 3.2 min (78 atoms, 9 k-points, bands at 14 k-points) on 16 vCPUs (Intel Xeon), summing to 6.6 min.", "r²SCAN single point with band energies, 2 runs (13 atoms, bands at 1 k-point): 8 s (3×3×3 k-mesh) and 14 s (4×4×4 k-mesh) on 4 vCPUs (Intel Xeon).", "HSE06 single point with band energies (13 atoms, 4×4×4 k-mesh, bands at 3 k-points): 53 s on 16 vCPUs (AMD EPYC).", "HSE06 single point, 4 runs (cell with vacuum): from 29 s (26 atoms, 4 k-points) to 5.2 min (52 atoms, 6 k-points) on 16 vCPUs (Intel Xeon), summing to 12 min.", "Together these used 13 vCPU-hours.", "These runs were for 4 cuts of its faces together."]}}